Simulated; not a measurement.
{"formula": "Rb3AgNi2Cl9", "space_group": "P-3m1", "property": "relaxed structure and formation energy", "method": {"name": "r²SCAN+U (U = 2.4 eV on Ni)", "program": "dft", "known_error": "On oxides and halides with a U in our tests, it missed measured formation enthalpies by 0.03 eV per atom and volumes by 1% on average. Its competing phases and elements may have used any of our builds. Put on one zero, their energies agreed within 0.13 meV per atom in nine of ten, but about one magnetic run in fifty ended in another state."}, "notes": ["A learned potential took the relaxation's first steps, and DFT finished it. No distortion of lower symmetry was looked for, except any that an order of spins or orbitals brings, so the crystal may be unstable against one.", "The hull is built from a list of measured and predicted phases of these elements, in the same method. Most of those were relaxed by a learned potential and then loosely by DFT, which in a few left the potential's cell as it was.", "The energies of the metals with a U, and of O₂, F₂ and Cl₂, each have a shift that is fitted to measured formation enthalpies.", "The states at the Fermi level are averaged over about 0.1 eV.", "A label such as Rb1 counts that element's sites, in the structure's order.", "The formation energy is relative to bcc Rb, fcc Ag, Ni's fitted energy and Cl₂'s fitted energy.", "Our list of phases has no other structure of this formula, so none was compared.", "r²SCAN+U can choose the wrong magnetic order, or give one to a crystal that really has none."], "caution": "Some of these results are doubtful; see the notes after them.", "values": {"formation_energy_eV_per_atom": -1.419, "energy_above_hull_meV_per_atom": 52, "band_gap_eV": 0.0, "states_at_fermi_level_per_eV_per_atom": 0.12, "unenhanced_sommerfeld_coefficient_mJ_per_K2_per_mol_of_atoms": 0.27, "density_g_per_cm3": 3.66, "volume_Å3_per_atom": 24.21, "magnetic_order": "antiferromagnetic", "kind_of_order_is_decided_in_this_method": true, "net_moment_μB_per_formula_unit": 0.0, "dimensions_of_bonding": 3, "is_polar": false, "nearest_neighbours_Å": {"Ni–Cl": 2.39, "Ag–Cl": 2.58, "Rb–Cl": 3.49}, "neighbours": {"Rb1": "12 Cl at 3.49 Å [RbCl₁₂ cuboctahedron]", "Rb2": "12 Cl (9 at 3.49 and 3 at 3.53 Å) [RbCl₁₂ cuboctahedron]", "Ag": "6 Cl at 2.58 Å [AgCl₆ octahedron]", "Ni": "6 Cl (3 at 2.39 and 3 at 2.45 Å) [NiCl₆ octahedron]", "Cl1": "2 Ni at 2.45 Å (180° apart) and 4 Rb at 3.49 Å", "Cl2": "1 Ni at 2.39 Å, 1 Ag at 2.58 Å (Ni–Cl–Ag 180°) and 4 Rb (3 at 3.49 and 1 at 3.53 Å)"}, "lowest_mixture_of_other_formulas": [{"formula": "RbNiCl3", "space_group": "P6_3/mmc", "share_of_atoms": 0.667, "formation_energy_eV_per_atom": -1.56, "structure_is_from": "the Materials Project"}, {"formula": "RbAgCl3", "space_group": "Pm-3m", "share_of_atoms": 0.333, "formation_energy_eV_per_atom": -1.292, "structure_is_by_analogy": true}], "energy_above_that_mixture_meV_per_atom": 52}, "structure": {"cell": {"a": 6.985, "c": 8.595}, "sites": [["Rb", "1a", 0, 0, 0], ["Rb", "2d", "1/3", "2/3", 0.3318], ["Ag", "1b", 0, 0, 0.5], ["Ni", "2d", "1/3", "2/3", 0.8383], ["Cl", "3e", 0.5, 0, 0], ["Cl", "6i", 0.1736, 0.8264, 0.6752]], "relaxed_in": "r²SCAN+U (U = 2.4 eV on Ni)", "before_relaxation": {"source": "a calculated one from the Alexandria database", "space_group": "P-3m1", "cell": {"a": 7.005, "c": 8.63}, "sites": [["Rb", "1a", 0, 0, 0], ["Rb", "2d", "1/3", "2/3", 0.3329], ["Ag", "1b", 0, 0, 0.5], ["Ni", "2d", "1/3", "2/3", 0.8373], ["Cl", "3e", 0.5, 0, 0], ["Cl", "6i", 0.1758, 0.8242, 0.682]]}}, "notes_on_the_results": {"notes": ["Through its 6 Cl, Ag shares corners with 6 Ni. Through its 6 Cl, Ni shares corners with 3 Ag and 3 Ni (Ni–Cl–Ni 180°). That count leaves out Rb.", "Occupations of the d shells' natural orbitals, out of 1 for each spin, with U = 2.4 eV on Ni: Ni, majority 1.00 × 3, 0.98 × 2 and minority 1.00 × 3, 0.18 × 2.", "The electrons with a U may settle in several states, and this is the lowest that a search found in this cell.", "Its Fermi level lies about 0.2 eV below a gap of about 1.8 eV, with 2 holes between them for every 30 atoms.", "The crystal comes out as a metal with its U, which suits insulators: a U favours moments, and an order of charges or orbitals that would open a gap can be missed."]}, "run_times": {"relaxation_and_ground_state": ["The learned potential PET-OMat, first guess at the structure, which DFT may not use (15 atoms): 11 s on 4 vCPUs (AMD EPYC).", "r²SCAN+U single point, 8 runs: from 13 s (15 atoms, 100 k-points, light settings) to 39 s (15 atoms, 100 k-points, spin-polarised, light settings) on 4 vCPUs (Intel Xeon), summing to 3.3 min.", "r²SCAN+U single point, 10 runs (spin-polarised): from 12 s (15 atoms, 144 k-points, light settings) to 63 s (30 atoms, 144 k-points) on 16 vCPUs (Intel Xeon), summing to 5.9 min.", "r²SCAN+U search for the lowest filling of the orbitals, 2 runs (9 k-points, spin-polarised, light settings): 27 s (30 atoms) and 50 s (15 atoms) on 4 vCPUs (Intel Xeon).", "r²SCAN+U relaxation, 2 runs (spin-polarised): 29 s (15 atoms, 135 k-points, 5 steps) and 62 s (30 atoms, 81 k-points, 4 steps) on 16 vCPUs (Intel Xeon).", "r²SCAN+U single point with band energies (30 atoms, 144 k-points, bands at 57 k-points, spin-polarised): 2.6 min on 16 vCPUs (Intel Xeon).", "Together these used 3.0 vCPU-hours."]}}